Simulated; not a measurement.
{"formula": "PbGa2PaBr8", "space_group": "P2/m", "property": "refractive index and optical absorption", "method": {"name": "r²SCAN+rVV10 by independent particles, moved to HSE06's gap, without excitons, local fields, phonons or spin–orbit coupling", "program": "dft", "known_error": "We have no test on magnets, and in our tests on 54 other crystals with direct gaps over 1.2 eV, it missed the refractive index measured below the gap by 3% on average."}, "notes": ["Spin–orbit coupling, which is left out, splits a partly filled f shell, and may change the gap and this spectrum markedly.", "The onsets share the error of HSE06's gap. We have no test on such magnets, and in our tests on four magnetic dioxides of actinides HSE06 missed the measured gap by 0.3 eV on average.", "Coordinates of k are in the reciprocal axes of the conventional cell.", "The remaining notes are on the crystal's structure and ground state.", "Few compounds of Pa have been made, so a missing competing phase is likelier than usual.", "A partly filled 5f shell has several states in r²SCAN, and a calculation can end in one that is up to 0.1 eV per atom above the lowest, with another gap and another ranking of the magnetic orders.", "r²SCAN puts the filled 5f levels of protactinium too high and the empty ones too low, so the real gap may be much wider than r²SCAN's, as it was by 1.5 to 2 eV in our tests of three dioxides.", "With spin–orbit coupling a gap in r²SCAN+rVV10 is usually too narrow, so it needn't be nearer the real one than the gap without.", "r²SCAN+rVV10 can choose the wrong magnetic order, or give one to a crystal that really has none."], "caution": "Some of these results are doubtful; see the notes after them.", "values": {"refractive_index_at_long_wavelengths": 1.97, "electronic_permittivity": 3.89, "refractive_index_at_589_nm": 2.03, "refractive_index_at_589_nm_by_polarisation": {"at 43° from a": 1.97, "along b": 2.03, "at 45° from c": 2.1}, "birefringence_at_long_wavelengths": 0.116, "birefringence_at_589_nm": 0.132, "abbe_number": 22, "onset_of_direct_absorption_at_1_per_μm_eV": 3.93, "onset_above_band_gap_eV": 1.01, "onset_of_direct_absorption_at_10_per_μm_eV": 4.46, "direct_absorption_at_589_nm_per_μm": 0, "efficiency_of_an_ideal_solar_cell_0.5_μm_thick_by_direct_absorption_percent": 0.3}, "structure": {"cell": {"a": 6.832, "b": 8.779, "c": 7.102, "beta": 92}, "sites": [["Pb", "1a", 0, 0, 0], ["Ga", "2l", 0.5, 0.236, 0.5], ["Pa", "1b", 0, 0.5, 0], ["Br", "2m", 0.2504, 0, 0.3521], ["Br", "2n", 0.2165, 0.5, 0.3339], ["Br", "4o", 0.2443, 0.2662, 0.8624]], "relaxed_in": "r²SCAN+rVV10", "starting_structure": "a calculated one from the Alexandria database"}, "ground_state": {"method": "r²SCAN+rVV10", "program": "dft", "energy_above_hull_meV_per_atom": 85, "magnetic_order": "ferromagnetic", "kind_of_order_is_decided_in_this_method": false}, "notes_on_the_results": {"notes": ["Every transition is moved up by 1.82 eV, which makes the least direct gap 2.98 eV, as in HSE06. The band gap in HSE06 is 2.92 eV, and without a phonon or the flip of a spin nothing is absorbed between the two.", "The transition across r²SCAN+rVV10's least direct gap, at the zone-boundary point k = (0.5, 0, −0.5), is forbidden or nearly so: its Kane energy 2|p|²/m is under 0.01 eV. The first transition at that point whose mean Kane energy is 1 eV or more lies 2.41 eV higher.", "Direct absorption that is under 1 per μm, but can still matter in a thick piece, begins at the least direct gap of 2.98 eV.", "The polarisations' onsets lie close together: their spread, from where one reaches 1 per μm to where all do, is 0.03 eV.", "Up to 10 eV, the mean ε₂, smoothed by 0.1 eV, has peaks of 3.6 at 5.6 eV and 8.3 at 7.6 eV.", "Sunlight (AM1.5G) offers 2.3 mA/cm² above the band gap of 2.92 eV, of which a film 500 nm thick on a mirror, with no reflection at its front, absorbs 0.1 by direct transitions. With only the radiative loss of a perfect absorber with that gap, a film's efficiency would be 0.3%. That is as uncertain as the absorption near the edge.", "The shift exceeds the gap that it corrects, so the strength of the absorption near the edge is uncertain. Where that absorption is strong, the index is uncertain too, even at long wavelengths. In a magnet one shift for all transitions is crude, and those within an ion's own shell, which colour many such crystals, are missing. With Pb and Pa, spin–orbit coupling could lower the edge by anything from almost nothing to about 1.2 eV, and no value from this spectrum is corrected for that. If p, d or f levels of Pb and Pa form a band edge, spin–orbit coupling mixes them, which can brighten a weak or forbidden transition, though not one that parity forbids. r²SCAN+rVV10 misplaces the f levels of Pa, so the transitions from or to them are unreliable.", "The remaining notes are on the crystal's structure and ground state.", "The ground state's moments on protactinium are the spins alone, without the orbital moments that spin–orbit coupling brings. The real moments on protactinium, and their order, may be quite different, or they may vanish.", "The magnetic order is undecided, since the lowest states are too close to rank with confidence.", "The gap depends on the order: in r²SCAN+rVV10 and on the same k-points, another state, with opposed spins and no net moment, has a gap that is 0.07 eV wider."]}, "run_times": {"this_property": ["HSE06 single point with band energies, 2 runs (12 atoms, 20 k-points, bands at 8 k-points, spin-polarised): 5.5 to 6.7 min each on 16 vCPUs.", "PBEsol+U single point, 2 runs (12 atoms, 8 k-points, spin-polarised): 16 to 34 s each on 4 vCPUs (Intel Xeon).", "PBEsol+U search for the lowest filling of the orbitals (12 atoms, 8 k-points, spin-polarised, light settings): 52 s on 4 vCPUs (Intel Xeon).", "r²SCAN+rVV10 single point with independent-particle optics, 2 runs (12 atoms, 108 k-points, spin-polarised): 86 s (1 k-point for the optics, 33 empty bands) and 12 min (85 empty bands, k·p interpolation between the k-points) on 16 vCPUs (Intel Xeon).", "Together these used 6.8 vCPU-hours."]}}